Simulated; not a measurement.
{"formula": "Ti3Ni2Si4", "space_group": "C2/m", "property": "Bader charges", "method": {"name": "r²SCAN, with Bader's analysis of the density", "program": "our DFT code", "known_error": "In our tests on over 100 crystals, our DFT code's and VASP's mean charges of an element differed by 0.01 e in the median, and by about 0.3 e at most, in perchlorates, where our DFT code's match a calculation with all the electrons."}, "notes": ["Sites are numbered by element in the order of the structure's list, and are given only where an element's atoms differ by 0.05 e or more.", "A Bader charge is not an oxidation state: in a salt it's usually smaller, and in an alloy it also counts how the atoms share the space.", "Our own script averages the atoms' charges, and gives any maximum of the density on a bond between two like atoms of a non-metal or metalloid to those atoms.", "Electrons between the atoms, as in an electride, count as an atom's unless the density has a maximum there."], "structure": {"cell": {"a": 9.265, "b": 3.838, "c": 7.352, "beta": 111.32}, "sites": [["Ti", "2a", 0, 0, 0], ["Ti", "4i", 0.3679, 0, 0.3092], ["Ni", "4i", 0.3319, 0, 0.6663], ["Si", "4i", 0.0879, 0, 0.4111], ["Si", "4i", 0.2818, 0, 0.9332]], "relaxed_in": "r²SCAN", "starting_structure": "a calculated one from the Alexandria database"}, "values": {"mean_charges_e": {"Ti": 1.39, "Ni": -0.98, "Si": -0.55}, "charges_of_unlike_sites_e": {"Si1": -0.38, "Si2": -0.72}, "mean_basin_volumes_Å3": {"Ti": 10.2, "Ni": 14.0, "Si": 15.8}}, "ground_state": {"method": "r²SCAN", "program": "our DFT code", "energy_above_hull_meV_per_atom": 59, "magnetic_order": "none"}, "run_times": {"this_property": ["Our DFT code, r²SCAN single point with Bader charges (9 atoms, 768 k-points): 16 s on 16 vCPUs (AMD EPYC)."]}}